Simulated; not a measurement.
{"formula": "MgGeSb2", "space_group": "I-42d", "property": "dielectric response", "method": {"name": "r²SCAN perturbation theory for the field, and r²SCAN+rVV10 finite displacements for the vibrations, at 0 K", "program": "dft", "known_error": "In our tests against measurements, in r²SCAN, electronic permittivities of main-group and closed-shell compounds were typically 4% too high (65 crystals), and static ones under 20 were 4% off (85, mostly measured at room temperature)."}, "notes": ["In our tests on crystals that have gaps under 1.5 eV and no Pb or Bi, the electronic permittivity was up to 40% off.", "The indices and the reflectance, at normal incidence, hold well below the gap and above the vibrations, and the polarisability is by Clausius and Mossotti's relation. A single permittivity is a mean over directions, and the single index and the reflectance follow from the mean electronic permittivity. The principal indices are listed lowest first, and the birefringence is their spread.", "Tensors have x along a and y in the plane of a and b, and a Born tensor is that of the atom at its site's listed position, with a row for each direction of the field.", "The listed frequencies are harmonic, at Γ and transverse, with each degenerate set given once. Stability away from Γ wasn't calculated.", "The static permittivity is for a cell that keeps its shape, so it leaves out any part from a piezoelectric strain.", "The values leave out spin–orbit coupling.", "The remaining notes are on the crystal's structure and ground state.", "Without spin–orbit coupling, a narrow gap in r²SCAN+rVV10 of a compound of Sb, Te, Hg or Tl can be too wide as well as too narrow.", "With spin–orbit coupling a gap in r²SCAN+rVV10 is usually too narrow, so it needn't be nearer the real one than the gap without."], "caution": "Some of these results are doubtful; see the notes after them.", "structure": {"cell": {"a": 6.41, "c": 12.089}, "sites": [["Mg", "4a", 0, 0, 0], ["Ge", "4b", 0, 0, 0.5], ["Sb", "8d", 0.2717, 0.25, 0.125]], "relaxed_in": "r²SCAN+rVV10", "starting_structure": "a calculated one from the Alexandria database"}, "values": {"static_permittivity": 14.4, "electronic_permittivity": 13.0, "ionic_permittivity": 1.4, "refractive_index": 3.61, "principal_refractive_indices": [3.55, 3.55, 3.717], "birefringence": 0.167, "reflectance_below_the_gap": 0.32, "electronic_polarisability_Å3_per_formula_unit": 23.7, "static_permittivity_tensor": [[14.1, 0, 0], [0, 14.1, 0], [0, 0, 14.9]], "electronic_permittivity_tensor": [[12.6, 0, 0], [0, 12.6, 0], [0, 0, 13.8]], "born_charges_e": [{"site": "Mg", "mean": 1.74, "tensor": [[1.92, 0.3, 0], [-0.3, 1.92, 0], [0, 0, 1.39]]}, {"site": "Ge", "mean": 1.4, "tensor": [[1.42, -0.4, 0], [0.4, 1.42, 0], [0, 0, 1.37]]}, {"site": "Sb", "mean": -1.57, "tensor": [[-1.64, 0, 0], [0, -1.69, -0.57], [0, -0.69, -1.38]]}], "infrared_active_frequencies_cm-1": [46, 74, 77, 208, 215, 221, 251, 254, 263], "permittivity_that_each_adds": [0.05, 0.06, 0.07, 0.0, 0.04, 0.05, 0.27, 0.16, 0.7], "other_optical_frequencies_cm-1": [83, 125, 135, 144, 211, 255], "highest_polar_longitudinal_frequency_cm-1": 275}, "ground_state": {"method": "r²SCAN+rVV10", "program": "dft", "energy_above_hull_meV_per_atom": 94, "magnetic_order": "none"}, "notes_on_the_results": {"notes": ["The least direct gap is only 0.75 eV in r²SCAN, whose gaps are usually too narrow, so the electronic permittivity and the figures that follow from it may be too large. In our tests r²SCAN's ε∞ was 7% above measurement in GaAs, but 29% in Cu₂O, whose band edge has d states.", "Of the 1.40 that the ions add to the mean permittivity, 0.70 comes from the vibration at 263 cm⁻¹ (kinetic energy 81% Mg and 17% Sb), 0.27 from that at 251 cm⁻¹ (77% Mg and 21% Sb) and 0.16 from that at 254 cm⁻¹ (81% Mg and 16% Sb). The polar vibrations' mean frequency, weighted by what each adds and taken over inverse squares, is 179 cm⁻¹. That leaves out those under 74 cm⁻¹, which together add only 0.05.", "The lowest optical vibration's kinetic energy is 77% Sb, 12% Mg and 11% Ge, and the highest one's 81% Mg and 17% Sb."]}, "run_times": {"this_property": ["r²SCAN+rVV10 finite-difference Γ-point phonons with their ground state (8 atoms, 147 k-points): 69 s on 16 vCPUs (AMD EPYC).", "r²SCAN DFPT permittivity and Born charges with their ground state (8 atoms, 147 k-points, further k-points of its own for the field's response): 42 s on 16 vCPUs (AMD EPYC).", "Together these used 30 vCPU-minutes."]}}